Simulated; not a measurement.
{"formula": "Ba2SrCu2HgO6", "space_group": "P4/mmm", "property": "effective masses", "method": {"name": "r²SCAN without spin–orbit coupling or phonons, as the bare bands' conductivity masses, averaged over each edge's carriers at 300 K", "program": "The DFT code and BoltzTraP2 26.3.1", "known_error": "We have no test on magnets, whose masses depend strongly on the functional."}, "notes": ["A carrier's mass is the harmonic mean over directions.", "The distance to the next band is the least at one k-point, among the states within 0.1 eV of the edge.", "The moments are held in their order, which a real crystal may have lost at 300 K. Another order, even of nearly the same energy, can halve or double a heavy mass.", "Values are capped at 50 mₑ. A heavier mass is only rough, and the interpolation's noise can make it far too light.", "The remaining notes are on the crystal's structure and ground state.", "r²SCAN binds monovalent Cu in oxides too weakly against divalent Cu and the metal, by about 0.1 eV for each Cu atom in our test against measurement. So it makes Cu₂O unstable against CuO and Cu, though the real one is stable.", "r²SCAN can choose the wrong magnetic order, or give one to a crystal that really has none."], "caution": "Some of these results are doubtful; see the notes after them.", "structure": {"cell": {"a": 3.898, "c": 13.047}, "sites": [["Ba", "2g", 0, 0, 0.2764], ["Sr", "1a", 0, 0, 0], ["Cu", "2h", 0.5, 0.5, 0.13], ["Hg", "1d", 0.5, 0.5, 0.5], ["O", "2h", 0.5, 0.5, 0.3486], ["O", "4i", 0, 0.5, 0.1318]], "relaxed_in": "r²SCAN", "starting_structure": "a calculated one from the Alexandria database"}, "values": {"electron_mass_mₑ": 0.88, "electron_masses_by_direction_mₑ": {"in the ab plane": 0.59, "along c": 30}, "electron_density_of_states_mass_mₑ": 2.0, "effective_density_of_conduction_states_at_300_K_per_cm3": 7.3e+19, "distance_to_the_next_conduction_band_of_its_spin_eV": 0.0, "hole_mass_mₑ": 0.49, "hole_masses_by_direction_mₑ": {"in the ab plane": 0.32, "along c": "over 50"}, "hole_density_of_states_mass_mₑ": 2.7, "effective_density_of_valence_states_at_300_K_per_cm3": 1.1e+20, "distance_to_the_next_valence_band_of_its_spin_eV": 0.0}, "ground_state": {"method": "r²SCAN", "program": "dft", "energy_above_hull_meV_per_atom": 1, "magnetic_order": "antiferromagnetic"}, "notes_on_the_results": {"notes": ["Two bands of one spin meet at the conduction bottom, to within 5 meV.", "Holes: 0.32 mₑ in the ab plane and 8900 along c, with a harmonic mean of 0.49. Their density-of-states mass, with all bands and valleys, is 2.66 mₑ. Two bands of one spin meet at the edge, to within 5 meV.", "The gap of these bands, 0.25 eV, is well under HSE06's, 1.64, but HSE06 can overstate the gaps of such compounds, so either may be the nearer.", "The magnetic cell is twice as large as the crystal's primitive cell. That folds the bands, so the next band can be the same one, brought from another wavevector.", "The remaining notes are on the crystal's structure and ground state.", "Without a U, the gap in r²SCAN of a compound with moments on an open d shell can be several times too narrow."]}, "run_times": {"this_property": ["r²SCAN single point with band energies, 7 runs (24 atoms, 100 k-points, spin-polarised): from 13 s (bands at 1 k-point) to 2.1 min (bands at 320 k-points) on 16 vCPUs (Intel Xeon), summing to 7.8 min.", "BoltzTraP2, band interpolation and Boltzmann transport (24 atoms, 12 bands, 470 irreducible k-points): 7 s on 4 vCPUs (AMD EPYC).", "Together these used 2.1 vCPU-hours."]}}